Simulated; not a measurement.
{"formula": "Cs3PaSe3", "space_group": "C2/m", "property": "magnetic ground state among collinear orders", "method": {"name": "r²SCAN+rVV10", "program": "dft", "known_error": "On compounds of Ce, Yb and the actinides in our tests, it told rightly whether a magnet has a net moment or is an antiferromagnet in 29 of 41, and gave moments to 30 of 43 that have no magnetic order. Its competing phases and elements may have used any of our builds. Put on one zero, their energies agreed within 0.13 meV per atom in nine of ten, but about one magnetic run in fifty ended in another state."}, "notes": ["The moments are spins alone, and a site's is that within a sphere whose radius is about 0.4 of its atom's shortest bond.", "The values with spin–orbit coupling rest on a further run, with no atom moved and the spins started along c. All the others leave it out.", "Few compounds of Pa have been made, so a missing competing phase is likelier than usual.", "A partly filled 5f shell has several states in r²SCAN, and a calculation can end in one that is up to 0.1 eV per atom above the lowest, with another gap and another ranking of the magnetic orders.", "The moments on protactinium are the spins alone, without the orbital moment, which opposes the spin and is usually as large or larger. The real moments on protactinium, and their order, may be quite different, or they may vanish.", "r²SCAN puts the filled 5f levels of protactinium too high and the empty ones too low, so the real gap may be much wider than r²SCAN's."], "caution": "Some of these results are doubtful; see the notes after them.", "values": {"magnetic_order": "ferromagnetic", "kind_of_order_is_decided_in_this_method": false, "net_moment_μB_per_formula_unit": 1.0, "magnetisation_T": 0.04, "site_moments_μB": {"Pa": 0.55}, "with_spin_orbit": {"sizes_of_spin_moments_μB": {"Pa": 0.52}, "net_spin_moment_μB_per_formula_unit": 0.98}, "without_it_on_the_same_k_points": {"sizes_of_spin_moments_μB": {"Pa": 0.55}, "net_spin_moment_μB_per_formula_unit": 1.0}, "list_of_orders": [{"order": "spins opposed in none of the Pa–Pa pairs at 7.91 Å and all at 8.24 Å", "energy_meV_per_magnetic_atom": -0.2}, {"order": "spins opposed in half of the Pa–Pa pairs at 7.91 Å and none at 8.24 Å", "energy_meV_per_magnetic_atom": -0.2}, {"order": "spins opposed in half of the Pa–Pa pairs at 7.91 Å and all at 8.24 Å", "energy_meV_per_magnetic_atom": -0.1}, {"order": "spins opposed in all of the Pa–Pa pairs at 7.91 Å and all at 8.24 Å", "energy_meV_per_magnetic_atom": 0.0}, {"order": "parallel spins", "energy_meV_per_magnetic_atom": 0}]}, "structure": {"cell": {"a": 9.47, "b": 13.734, "c": 9.57, "beta": 108.58}, "sites": [["Cs", "4g", 0, 0.1664, 0], ["Cs", "4h", 0, 0.303, 0.5], ["Cs", "4i", 0.392, 0, 0.1237], ["Pa", "4i", 0.1145, 0, 0.619], ["Se", "4i", 0.1752, 0, 0.3455], ["Se", "8j", 0.2234, 0.3507, 0.2121]], "relaxed_in": "r²SCAN+rVV10", "starting_structure": "a calculated one from the Alexandria database"}, "ground_state": {"method": "r²SCAN+rVV10", "program": "dft", "energy_above_hull_meV_per_atom": 98}, "notes_on_the_results": {"notes": ["By their coarse meshes of k-points, the list's energies can be several meV off.", "The lowest orders that were compared lie within 1 meV per magnetic atom of each other, so in this method the crystal would order only below about 10 K, if at all, unless other pairs of spins couple more strongly.", "The magnetic order is undecided, since the lowest states are too close to rank with confidence. One of them has opposed spins and no net moment, and the values are for another.", "No state is clearly lower than this one, of those found from 18 collinear starts. The list's distances and energies, per Pa, are from rougher runs with fewer k-points, on the structure relaxed from parallel spins. With the full k-points, and relaxed only where that promised a gain, the best other state lies 0.2 meV per Pa lower. That is so slight that parallel spins are shown by convention. The gap depends on the order: in r²SCAN+rVV10 and on the same k-points, another state, with opposed spins and no net moment, has a gap that is 0.09 eV wider. The list leaves out further states, from +0.2 up."]}}